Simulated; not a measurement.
{"material": "amorphous Ga₄₀In₃₁Hf₂₉ oxide", "nominal_atomic_percent": {"Ga": 15.12, "Hf": 10.96, "In": 11.72, "O": 62.19}, "how_its_cells_were_made": "The learned potential PET-MAD-S 1.6 cooled 6 melts of about 100 atoms (starting temperature 3700 to 4500 K) at 82 to 98 K/ps, with its pressure corrected to DFT's, to 45% of their starting temperature, and then to 300 K in a few ps. VASP, in r²SCAN+rVV10 without spin, then relaxed each glass's atoms and volume at 0 K. Springs kept the hot anions from pairing. So fast a quench leaves more disorder than a real glass has, and the composition may really crystallise or unmix.", "cell": "Number 5 of 6. One cell's values scatter about the glass's.", "atoms_in_the_cell": {"Ga": 15, "Hf": 11, "In": 11, "O": 61}, "structure": {"method": "A learned potential's quench, last relaxed in r²SCAN+rVV10 by our DFT code.", "cubic_cell_side_angstrom": 10.812, "positions_angstrom": {"Ga": [[6.21, 1.65, 10.09], [7.54, 4.73, 10.67], [7.33, 7.47, 0.51], [7.33, 7.81, 3.62], [9.02, 9.27, 6.16], [6.19, 9.94, 1.6], [5.46, 6.93, 8.06], [3.78, 10.54, 2.94], [10.54, 6.26, 0.33], [8.91, 3.72, 7.82], [3.02, 1.75, 5.13], [1.28, 3.93, 6.77], [9.88, 9.0, 10.63], [5.71, 5.23, 2.29], [6.07, 10.08, 5.12]], "Hf": [[3.34, 5.92, 10.78], [1.2, 9.42, 5.12], [8.9, 1.51, 0.38], [10.23, 6.34, 4.98], [4.23, 6.91, 4.84], [3.87, 9.2, 10.44], [1.76, 7.96, 2.01], [10.67, 3.59, 2.06], [0.83, 3.25, 9.7], [1.14, 0.23, 10.42], [6.77, 9.64, 8.87]], "In": [[9.85, 0.78, 7.89], [6.44, 1.76, 6.77], [7.1, 5.13, 5.28], [2.03, 4.77, 4.06], [3.22, 2.76, 1.4], [1.13, 7.97, 8.35], [8.85, 6.68, 8.16], [4.46, 4.22, 7.27], [3.53, 1.56, 8.62], [7.13, 2.08, 3.1], [3.74, 9.72, 7.09]], "O": [[9.96, 7.74, 6.62], [9.07, 2.43, 2.3], [0.89, 1.4, 8.68], [2.53, 3.51, 8.06], [7.13, 0.72, 1.52], [2.09, 8.33, 6.56], [6.65, 4.08, 3.38], [6.15, 5.91, 0.58], [1.98, 9.56, 0.62], [7.12, 2.99, 0.32], [10.48, 4.39, 0.25], [3.69, 4.97, 5.34], [8.92, 5.2, 6.45], [5.47, 9.82, 3.36], [7.1, 7.73, 7.97], [4.57, 5.61, 8.95], [5.87, 10.53, 7.0], [8.63, 6.06, 0.64], [2.27, 9.58, 3.34], [10.45, 10.43, 5.87], [7.68, 0.51, 9.79], [0.1, 9.62, 9.17], [5.99, 8.82, 10.81], [0.26, 7.95, 4.06], [1.0, 5.52, 5.9], [7.53, 8.56, 2.01], [7.94, 4.9, 8.91], [5.15, 0.15, 9.6], [6.34, 3.77, 6.52], [3.69, 1.54, 3.36], [2.42, 4.17, 10.56], [10.59, 6.72, 9.31], [5.73, 6.7, 3.51], [1.71, 3.29, 2.63], [8.42, 10.1, 7.66], [4.63, 8.76, 5.48], [1.53, 6.17, 1.05], [8.56, 2.15, 6.95], [3.68, 7.66, 1.13], [4.11, 4.61, 1.71], [4.38, 10.51, 1.21], [5.4, 2.62, 8.77], [2.68, 7.48, 9.61], [8.31, 8.41, 9.99], [7.63, 9.03, 4.98], [2.57, 0.05, 5.68], [2.67, 6.78, 3.58], [10.76, 4.02, 8.03], [2.74, 10.31, 8.92], [4.19, 2.01, 6.55], [0.34, 2.01, 0.59], [9.44, 2.44, 9.49], [1.6, 2.91, 5.28], [10.65, 5.03, 3.45], [6.68, 1.04, 4.79], [2.75, 1.58, 10.6], [8.33, 6.43, 4.19], [5.54, 6.3, 6.33], [10.62, 7.97, 1.13], [4.81, 8.61, 8.56], [10.03, 10.68, 0.5]]}}, "density": {"method": "The volume that VASP's r²SCAN+rVV10 gave after the learned potential's quench.", "known_error": "It was 4% from the measured density (root mean square) in 45 oxide glasses and dense films.", "g_per_cm3": 6.9}, "thermal_conductivity": {"method": "Calculated by the harmonic theory of Allen and Feldman, in r²SCAN+rVV10 without spin, by our plane-wave PAW DFT code. That relaxed the cell's atoms again at its volume, to 0.003 eV/Å, and found its force constants by perturbation theory, at 500 eV and Γ. They were interpolated to 4×4×4 wavevectors, with the long-ranged forces of the Born charges. A mode's diffusivity sums its couplings to the others by the heat flux, and we gave that sum's delta function a Gaussian's standard deviation of 1.1 meV, which is four spacings of the lower half of the modes. The modes have Bose–Einstein statistics, and the structure is frozen at every temperature. Anharmonicity, the long free paths of sound waves, any electrons' heat and a film's interfaces are left out.", "known_error": "It usually reads low, and it failed its check on films. For about 55 bulk oxide glasses at room temperature, it gave a median 0.8 of the measured value, and 0.65 to 1.1 for eight in ten. About a quarter of those were measured as diffusivities, which we multiplied by our own heat capacities. For 19 oxide and nitride films the median was 0.8 too, but that range was 0.5 to 1.6, and it predicted the changes between one laboratory's films no better than assuming none. In–Zn and In–Ga–Zn oxides read 0.45 to 0.75, and no oxide of Hf or Zr could be checked. Other temperatures are nearly unchecked, and the cold values can be much lower still, as Si₃N₄'s was at 100 K.", "at_300_k_w_per_m_k": 0.772, "along_x_y_and_z_at_300_k_w_per_m_k": [0.765, 0.829, 0.723], "by_temperature_w_per_m_k": {"100 K": 0.416, "150 K": 0.553, "200 K": 0.651, "250 K": 0.722, "300 K": 0.772, "400 K": 0.835, "500 K": 0.87, "600 K": 0.891}}, "dielectric_response": {"method": "Perturbation theory in r²SCAN+rVV10 by our DFT code, on a shifted 2×2×2 mesh, with the ions' part from the harmonic modes at Γ. One soft mode can dominate that part in a cell.", "known_error": "These weren't themselves checked against measurements. In 356 oxide cells both constants were a median 2% above those of a method in VASP, whose static constant erred by about 25% against measured oxides. That one was 1.6 to 1.8 times too high for five of nine films with much La or Zr, and only 0.4 to 0.6 of the four highest measured constants, those of Nb₂O₅, SrTa₂O₆, LaLuO₃ and a bismuth borate.", "electronic_dielectric_constant": 3.97, "static_dielectric_constant": 17.0, "mean_born_charges_e": {"Ga": 2.93, "Hf": 4.78, "In": 3.29, "O": -2.18}}, "run_times": ["r²SCAN+rVV10 relaxation, perturbation theory with a field and Allen–Feldman sums in our DFT code (98 atoms): 714 s on 16 vCPUs (AMD EPYC)."]}